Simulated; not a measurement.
{"formula": "AgGaS2", "space_group": "I-42d", "property": "dielectric response", "method": {"name": "r²SCAN perturbation theory, at 0 K", "program": "dft", "known_error": "In our tests against measurements, in r²SCAN, electronic permittivities over 5, in transition metals' compounds, were typically 16% too high (12 crystals), and static ones under 20 in those compounds were 13% off (10, mostly measured at room temperature)."}, "notes": ["The indices and the reflectance, at normal incidence, hold well below the gap and above the vibrations, and the polarisability is by Clausius and Mossotti's relation. A single permittivity is a mean over directions, and the single index and the reflectance follow from the mean electronic permittivity. The principal indices are listed lowest first, and the birefringence is their spread.", "Tensors have x along a and y in the plane of a and b, and a Born tensor is that of the atom at its site's listed position, with a row for each direction of the field.", "The listed frequencies are harmonic, at Γ and transverse, with each degenerate set given once. Stability away from Γ wasn't calculated.", "The static permittivity is for a cell that keeps its shape, so it leaves out any part from a piezoelectric strain.", "The remaining notes are on the crystal's structure and ground state.", "r²SCAN puts Cu's and Ag's filled d levels too high, so such a compound's gap is typically 0.6 to 1.1 eV too narrow, and can close."], "values": {"static_permittivity": 9.03, "electronic_permittivity": 6.25, "ionic_permittivity": 2.78, "refractive_index": 2.5, "principal_refractive_indices": [2.46, 2.52, 2.52], "birefringence": 0.06, "reflectance_below_the_gap": 0.184, "electronic_polarisability_Å3_per_formula_unit": 13.1, "static_permittivity_tensor": [[9.01, 0, 0], [0, 9.01, 0], [0, 0, 9.08]], "electronic_permittivity_tensor": [[6.35, 0, 0], [0, 6.35, 0], [0, 0, 6.05]], "born_charges_e": [{"site": "Ag", "mean": 1.05, "tensor": [[1.13, -0.07, 0], [0.07, 1.13, 0], [0, 0, 0.9]]}, {"site": "Ga", "mean": 2.77, "tensor": [[2.73, -0.23, 0], [0.23, 2.73, 0], [0, 0, 2.86]]}, {"site": "S", "mean": -1.91, "tensor": [[-1.69, 0, 0], [0, -2.17, 0.79], [0, 0.7, -1.88]]}], "infrared_active_frequencies_cm-1": [35, 64, 97, 157, 205, 218, 314, 356, 359], "permittivity_that_each_adds": [0.02, 0.0, 0.1, 0.15, 0.66, 0.33, 0.95, 0.35, 0.22], "other_optical_frequencies_cm-1": [56, 189, 243, 289, 327, 357], "highest_polar_longitudinal_frequency_cm-1": 389}, "measured": ["The measured highest zone-centre phonon that isn't an LO mode is 368 cm⁻¹, a transverse E mode (quoted by Yang et al., Materials, 2018).", "The measured static permittivity is 8.41, a mean over directions (quoted by Petousis et al., Scientific Data, 2017).", "The measured electronic permittivity is 5.7, a mean over directions (quoted by Ghosh et al., arXiv:2401.16805, 2024).", "The measured refractive index is 2.295, for light of 10.5 μm polarised along c, by refraction in a prism (quoted by Durvasula and Murarka, GACIAC HB-84-01, 1984).", "The measured refractive index is 2.349, for light of 10.5 μm polarised in the basal plane, by refraction in a prism (quoted by Durvasula and Murarka, GACIAC HB-84-01, 1984).", "A measured frequency includes anharmonicity, which a harmonic one leaves out, and a mode that the measurement doesn't see can lie higher.", "A static permittivity can change greatly with temperature where a phonon is soft.", "An index that is measured with visible or near-infrared light lies above its long-wavelength limit, and the more so the nearer the light is to the gap.", "Measured: electronic permittivity 5.7 (optical reflectivity).", "Measured: electronic permittivity 5.7 (chalcopyrite).", "Measured: highest zone-centre phonon 368.3 cm⁻¹ (E(TO) mode).", "Measured: refractive index 2.32 (chalcopyrite).", "Measured: refractive index 2.4 (chalcopyrite).", "Measured: size of the birefringence 0.054 (at 10600 nm).", "Measured: size of the birefringence 0.053 (single crystal, negative (ne < no)).", "Measured: static permittivity 8.37 (chalcopyrite)."], "structure": {"cell": {"a": 5.756, "c": 10.392}, "sites": [["Ag", "4a", 0, 0, 0], ["Ga", "4b", 0, 0, 0.5], ["S", "8d", 0.2893, 0.25, 0.125]], "relaxed_in": "r²SCAN", "starting_structure": "a calculated one from the Materials Project"}, "ground_state": {"method": "r²SCAN", "program": "dft", "energy_above_hull_meV_per_atom": 0, "magnetic_order": "none"}, "notes_on_the_results": {"notes": ["Of the 2.78 that the ions add to the mean permittivity, 0.95 comes from the vibration at 314 cm⁻¹ (kinetic energy 60% S and 40% Ga), 0.66 from that at 205 cm⁻¹ (80% S and 13% Ga) and 0.35 from that at 356 cm⁻¹ (82% S and 18% Ga). The lowest vibration that adds 0.1 or more is at 97 cm⁻¹ (43% Ga, 43% Ag and 14% S), and adds 0.10. The polar vibrations' mean frequency, weighted by what each adds and taken over inverse squares, is 226 cm⁻¹. That leaves out those under 97 cm⁻¹, which together add only 0.02.", "The lowest optical vibration's kinetic energy is 82% Ag and 13% S, and the highest one's 83% S and 17% Ga.", "The remaining notes are on the crystal's structure and ground state.", "The crystal's relaxation began in space group Cc with 8 atoms in the primitive cell, and ended within 0.03 Å of the higher symmetry of space group I-42d."]}, "run_times": {"this_property": ["r²SCAN DFPT Γ-point phonons, permittivity and Born charges with their ground state (8 atoms, 100 k-points, 8×8×8 k-mesh for the field's response in a reduced basis): 4.9 min on 16 vCPUs (AMD EPYC)."]}}